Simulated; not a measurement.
{"formula": "Li4IrO5", "space_group": "I4/m", "property": "band gap", "method": {"name": "HSE06, without phonons or spin–orbit coupling", "program": "dft", "known_error": "In our one test on a magnet of a 4d or 5d metal HSE06's gap was about 2 eV wider than the measured one, and in 44 magnetic insulators of 3d metals it missed by 0.7 eV on average."}, "notes": ["Whether the gap is direct is judged in the zone of the magnetic cell, which is 4 times as large as the crystal's primitive cell and folds its bands.", "Spin–orbit coupling, which is left out, may change this gap.", "The remaining notes are on the crystal's structure and ground state.", "A non-collinear magnetic order, of which none was calculated, may be lower.", "The magnetic orders were compared without spin–orbit coupling, which is strong on Ir, and can change which is lowest.", "r²SCAN can choose the wrong magnetic order, or give one to a crystal that really has none."], "caution": "The crystal's structure or ground state is in some doubt; see the notes after the results.", "values": {"band_gap_eV": 1.89, "gap_type": "direct", "least_direct_gap_eV": 1.89, "band_gap_with_spin_orbit_eV": null}, "structure": {"cell": {"a": 6.617, "c": 3.938}, "sites": [["Li", "8h", 0.1874, 0.394, 0], ["Ir", "2a", 0, 0, 0], ["O", "2b", 0, 0, 0.5], ["O", "8h", 0.0885, 0.7242, 0]], "relaxed_in": "r²SCAN", "starting_structure": "a calculated one from the Open Quantum Materials Database"}, "ground_state": {"method": "r²SCAN", "program": "dft", "energy_above_hull_meV_per_atom": 54, "band_gap_eV": 0.64, "band_gap_with_spin_orbit_eV": 0.45, "magnetic_order": "antiferromagnetic"}, "notes_on_the_results": {"notes": ["HSE06 with spin–orbit coupling isn't set up here for magnets. The change that the coupling makes in r²SCAN would leave a gap of 1.70 eV, but what it does to this partly filled shell there needn't hold in HSE06.", "The remaining notes are on the crystal's structure and ground state.", "The crystal lies 54 meV per atom above another structure of this formula, one built by analogy with a form of Li₄MoO₅, in space group P-1.", "In its magnetic order, a distortion shifts atoms by up to 0.01 Å, which is averaged out in the structure that is given."]}, "run_times": {"this_property": ["HSE06 single point (40 atoms, 32 k-points, spin-polarised): 64 s on 16 vCPUs (AMD EPYC)."]}}